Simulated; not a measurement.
{"formula": "Fe6Co", "space_group": "I4/mmm", "property": "magnetic ground state among collinear orders", "method": {"name": "r²SCAN", "program": "dft", "known_error": "On metals of V to Ni other than oxides and halides in our tests, it told rightly whether a magnet has a net moment or is an antiferromagnet in 82 of 96, made strong magnets' net moments 14% too large on average, and gave moments to 13 of 22 that have no magnetic order. Its competing phases and elements may have used one too. Put on one zero, their energies agreed within 0.13 meV per atom in nine of ten, but about one magnetic run in fifty ended in another state."}, "notes": ["The moments are spins alone, and a site's is that within a sphere whose radius is about 0.4 of its atom's shortest bond.", "A label such as Fe1 counts that element's sites, in the structure's order.", "Moments that are too large can reverse the polarisation's sign, as they do in iron.", "r²SCAN puts the magnetic metals Cr, Fe and Co too low in energy beside many of their compounds, so one that has been made can seem unstable, most of all where that element is among its competing phases.", "In our tests r²SCAN made most magnetic metals' net moments too large, a few by over half. A weak moment can be several times too large, and even a large one may not be real."], "caution": "Some of these results are doubtful; see the notes after them.", "values": {"magnetic_order": "ferromagnetic", "kind_of_order_is_decided_in_this_method": true, "net_moment_μB_per_formula_unit": 17.73, "magnetisation_T": 2.54, "site_moments_μB": {"Fe1": 2.77, "Fe2": 2.77, "Fe3": 2.9, "Co": 1.9}, "spin_polarisation_at_fermi_level_percent": -57, "list_of_orders": [{"order": "parallel spins", "energy_meV_per_magnetic_atom": 0}, {"order": "spins opposed in none of the Co–Fe3 pairs at 2.45 Å, none of the Fe1–Fe2 pairs at 2.47 Å, all of the Fe2–Fe2 pairs at 2.48 Å and none of the Fe1–Fe3 pairs at 2.49 Å", "energy_meV_per_magnetic_atom": 82}, {"order": "spins opposed in none of the Co–Fe3 pairs at 2.45 Å, all of the Fe1–Fe2 pairs at 2.47 Å, none of the Fe2–Fe2 pairs at 2.48 Å and none of the Fe1–Fe3 pairs at 2.49 Å", "energy_meV_per_magnetic_atom": 181}]}, "structure": {"cell": {"a": 2.841, "c": 20.128}, "sites": [["Fe", "4e", 0, 0, 0.1426], ["Fe", "4e", 0, 0, 0.286], ["Fe", "4e", 0, 0, 0.4305], ["Co", "2a", 0, 0, 0]], "relaxed_in": "r²SCAN", "starting_structure": "a calculated one from the Alexandria database"}, "ground_state": {"method": "r²SCAN", "program": "dft", "energy_above_hull_meV_per_atom": 2}, "notes_on_the_results": {"notes": ["By their coarse meshes of k-points, the list's energies can be several meV off.", "The polarisation is averaged over about 0.1 eV, and is negative since it favours the minority spin.", "This is the lowest state found from 37 collinear starts. The list's distances and energies, per Fe or Co atom, are from rougher runs with fewer k-points, on the structure relaxed from parallel spins. With the two compared states relaxed and with the full k-points, the best other state lies 80 meV per Fe or Co atom higher. The list leaves out further states, from +203 up."]}}